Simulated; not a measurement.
{"formula": "MgCo2Al9", "space_group": "P6/mmm", "property": "Bader charges", "method": {"name": "r²SCAN, with Bader's analysis of the density", "program": "our DFT code", "known_error": "In our tests on over 100 crystals, our DFT code's and VASP's mean charges of an element differed by 0.01 e in the median, and by about 0.3 e at most, in perchlorates, where our DFT code's match a calculation with all the electrons."}, "notes": ["Sites are numbered by element in the order of the structure's list, and are given only where an element's atoms differ by 0.05 e or more.", "A Bader charge is not an oxidation state: in a salt it's usually smaller, and in an alloy it also counts how the atoms share the space.", "Our own script averages the atoms' charges, and gives any maximum of the density on a bond between two like atoms of a non-metal or metalloid to those atoms.", "Electrons between the atoms, as in an electride, count as an atom's unless the density has a maximum there.", "The remaining notes are on the crystal's structure and ground state.", "r²SCAN puts the magnetic metals Cr, Fe and Co too low in energy beside many of their compounds, so one that has been made can seem unstable, most of all where that element is among its competing phases."], "values": {"mean_charges_e": {"Mg": 1.21, "Co": -5.03, "Al": 0.98}, "charges_of_unlike_sites_e": {"Al1": 1.59, "Al2": 0.68}, "mean_basin_volumes_Å3": {"Mg": 12.9, "Co": 32.9, "Al": 13.4}}, "structure": {"cell": {"a": 7.895, "c": 3.695}, "sites": [["Mg", "1a", 0, 0, 0], ["Co", "2c", "1/3", "2/3", 0], ["Al", "3f", 0.5, 0, 0], ["Al", "6m", 0.2094, 0.4188, 0.5]], "relaxed_in": "r²SCAN", "starting_structure": "a guess, made by putting other elements into another crystal's structure, and relaxing or resizing it with learned potentials"}, "ground_state": {"method": "r²SCAN", "program": "our DFT code", "energy_above_hull_meV_per_atom": 55, "magnetic_order": "none"}, "run_times": {"this_property": ["Our DFT code, r²SCAN single point with Bader charges (12 atoms, 686 k-points): 55 s on 4 vCPUs (AMD EPYC)."]}}